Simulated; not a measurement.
{"formula": "La2Ti3O9", "space_group": "I23", "property": "electric field gradients and quadrupole couplings", "method": {"name": "r²SCAN", "program": "dft", "known_error": "In our tests on 74 crystals, 83 quadrupole couplings of various elements lay typically 10% from the measured ones, and within 25% four times in five, though small ones can be far off."}, "notes": ["The gradients are for atoms at rest. Vzz is the tensor's principal value of largest size. A coupling is the size of eQVzz/h, for the isotope's tabulated quadrupole moment Q (Stone, IAEA, INDC(NDS)-0833, 2021). A site's number counts its element's sites in the structure's order.", "The remaining notes are on the crystal's structure and ground state.", "The gap in r²SCAN is typically 20 to 30% too narrow, by our tests."], "caution": "Some of these results are doubtful; see the notes after them.", "values": {"sites": {"La": {"Vzz_1e21_V_per_m2": 28.7, "asymmetry": 0.0, "Vzz_axis": "along ⟨111⟩", "isotope": "139La", "quadrupole_coupling_size_MHz": 143, "highest_NQR_line_MHz": 30.7}, "Ti": {"Vzz_1e21_V_per_m2": 2.45, "asymmetry": 0.86, "isotope": "49Ti", "quadrupole_coupling_size_MHz": 14.6, "highest_NQR_line_MHz": 2.88}, "O1": {"Vzz_1e21_V_per_m2": -2.75, "asymmetry": 0.56, "isotope": "17O", "quadrupole_coupling_size_MHz": 1.7, "highest_NQR_line_MHz": 0.484}, "O2": {"Vzz_1e21_V_per_m2": -1.27, "asymmetry": 0.76, "isotope": "17O", "quadrupole_coupling_size_MHz": 0.788, "highest_NQR_line_MHz": 0.217}}}, "structure": {"cell": {"a": 9.071}, "sites": [["La", "8c", 0.1962, 0.1962, 0.1962], ["Ti", "12e", 0.3437, 0.5, 0], ["O", "12d", 0.3579, 0, 0], ["O", "24f", 0.0288, 0.3234, 0.7129]], "relaxed_in": "r²SCAN", "starting_structure": "a calculated one from the Materials Project"}, "ground_state": {"method": "r²SCAN", "program": "dft", "energy_above_hull_meV_per_atom": 103, "magnetic_order": "none"}, "notes_on_the_results": {"notes": ["Among the atoms of La, Vzz lies along 4 different directions.", "Where the asymmetry is near 1, Vzz's sign and axis say little.", "The remaining notes are on the crystal's structure and ground state.", "Another structure of this formula, one from the Materials Project in space group C2, lies 72 meV per atom below the crystal."]}, "run_times": {"this_property": ["r²SCAN single point with electric field gradients (28 atoms, 5×5×5 k-mesh): 49 s on 4 vCPUs (Intel Xeon)."]}}